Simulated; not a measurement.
{"formula": "(NO2)RhF6", "space_group": "P2/m", "property": "band gap", "method": {"name": "HSE06, without phonons or spin–orbit coupling", "program": "dft", "known_error": "In our one test on a magnet of a 4d or 5d metal HSE06's gap was about 2 eV wider than the measured one, and in 44 magnetic insulators of 3d metals it missed by 0.7 eV on average."}, "notes": ["Whether the gap is direct is judged in the zone of the magnetic cell, which is twice as large as the crystal's primitive cell and folds its bands.", "The remaining notes are on the crystal's structure and ground state.", "r²SCAN+rVV10 can choose the wrong magnetic order, or give one to a crystal that really has none."], "caution": "The crystal's structure or ground state is in some doubt; see the notes after the results.", "structure": {"cell": {"a": 4.625, "b": 5.567, "c": 4.74, "beta": 91.54}, "sites": [["Rh", "1a", 0, 0, 0], ["N", "1h", 0.5, 0.5, 0.5], ["O", "2n", 0.3133, 0.5, 0.3461], ["F", "2m", 0.249, 0, 0.3072], ["F", "4o", 0.2189, 0.244, 0.832]], "relaxed_in": "r²SCAN+rVV10", "starting_structure": "a guess, made by putting other elements into another crystal's structure, and relaxing or resizing it with learned potentials"}, "values": {"band_gap_eV": 2.06, "gap_type": "indirect, but nearly direct", "least_direct_gap_eV": 2.07}, "ground_state": {"method": "r²SCAN+rVV10", "program": "dft", "energy_above_hull_meV_per_atom": 0, "band_gap_eV": 0.33, "magnetic_order": "antiferromagnetic"}, "notes_on_the_results": {"notes": ["The remaining notes are on the crystal's structure and ground state.", "The crystal's relaxation began in space group Cmmm with 10 atoms in the primitive cell, and didn't keep that symmetry.", "The ground state leaves out spin–orbit coupling, which is strong on Rh, and can change or remove the moments, and with them the order and any gap."]}, "run_times": {"this_property": ["HSE06 single point with band energies (20 atoms, 36 k-points, bands at 10 k-points, spin-polarised): 57 s on 16 vCPUs (Intel Xeon)."]}}